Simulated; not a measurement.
{"formula": "LiFe(AsO4)(CO3)", "space_group": "P1", "property": "relaxed structure and formation energy", "method": {"name": "r²SCAN+U (U = 2.5 eV on Fe)", "program": "dft", "known_error": "On oxides and halides with a U in our tests, it missed measured formation enthalpies by 0.03 eV per atom and volumes by 1% on average. Its competing phases and elements may have used any of our builds. Put on one zero, their energies agreed within 0.13 meV per atom in nine of ten, but about one magnetic run in fifty ended in another state."}, "notes": ["A learned potential took the relaxation's first steps, and DFT finished it. No distortion of lower symmetry was looked for, except any that an order of spins or orbitals brings, so the crystal may be unstable against one.", "The hull is built from a list of measured and predicted phases of these elements, in the same method. Most of those were relaxed by a learned potential and then loosely by DFT, which in a few left the potential's cell as it was.", "The energies of the metals with a U, and of O₂, F₂ and Cl₂, each have a shift that is fitted to measured formation enthalpies.", "A label such as Li1 counts that element's sites, in the structure's order.", "Its gap is called direct or indirect in the zone of the magnetic cell, which is twice as large as the crystal's primitive cell and folds its bands.", "In our tests on oxides, the gap in r²SCAN with a U missed measured ones by 0.5 eV on average, and was about as often too wide as too narrow.", "r²SCAN+U can choose the wrong magnetic order, or give one to a crystal that really has none."], "caution": "Some of these results are doubtful; see the notes after them.", "structure": {"cell": {"a": 5.114, "b": 6.465, "c": 8.585, "alpha": 95.74, "beta": 94.38, "gamma": 94.13}, "sites": [["Li", "1a", 0, 0, 0], ["Li", "1a", 0.3749, 0.5686, 0.4681], ["Fe", "1a", 0.4495, 0.7658, 0.8719], ["Fe", "1a", 0.8224, 0.2491, 0.5522], ["C", "1a", 0.3972, 0.7657, 0.1583], ["C", "1a", 0.9303, 0.265, 0.283], ["As", "1a", 0.3492, 0.2568, 0.7874], ["As", "1a", 0.9137, 0.7704, 0.6377], ["O", "1a", 0.0295, 0.304, 0.7414], ["O", "1a", 0.0989, 0.3295, 0.4018], ["O", "1a", 0.1972, 0.7458, 0.0552], ["O", "1a", 0.231, 0.7086, 0.6739], ["O", "1a", 0.3352, 0.0592, 0.9012], ["O", "1a", 0.3782, 0.7428, 0.2984], ["O", "1a", 0.4889, 0.1804, 0.6213], ["O", "1a", 0.5039, 0.4732, 0.8843], ["O", "1a", 0.6169, 0.8086, 0.1012], ["O", "1a", 0.6976, 0.2196, 0.3267], ["O", "1a", 0.7301, 0.5562, 0.5552], ["O", "1a", 0.7914, 0.852, 0.8114], ["O", "1a", 0.9125, 0.957, 0.5177], ["O", "1a", 0.9828, 0.2435, 0.1451]], "relaxed_in": "r²SCAN+U (U = 2.5 eV on Fe)", "before_relaxation": {"source": "a calculated one from the Alexandria database", "space_group": "P2_1", "cell": {"a": 5.47, "b": 6.583, "c": 8.692, "beta": 92.96}, "sites": [["Li", "2a", 0.2445, 0, 0.311], ["Fe", "2a", 0.2019, 0.3406, 0.8443], ["C", "2a", 0.2585, 0.32, 0.5545], ["As", "2a", 0.2829, 0.8453, 0.9288], ["O", "2a", 0.0455, 0.3432, 0.6108], ["O", "2a", 0.1448, 0.8575, 0.1029], ["O", "2a", 0.2001, 0.6393, 0.8187], ["O", "2a", 0.2033, 0.0474, 0.8148], ["O", "2a", 0.2833, 0.2671, 0.4169], ["O", "2a", 0.4046, 0.3379, 0.0295], ["O", "2a", 0.4439, 0.3463, 0.6517]]}}, "values": {"formation_energy_eV_per_atom": -1.529, "energy_above_hull_meV_per_atom": 106, "band_gap_eV": 0.43, "gap_is_direct": false, "least_direct_gap_eV": 0.48, "density_g_per_cm3": 3.1, "volume_Å3_per_atom": 12.76, "magnetic_order": "antiferromagnetic", "kind_of_order_is_decided_in_this_method": true, "net_moment_μB_per_formula_unit": 0.0, "dimensions_of_bonding": 3, "is_polar": true, "nearest_neighbours_Å": {"C–O": 1.23, "As–O": 1.66, "Fe–O": 1.86, "Li–O": 1.92}, "neighbours": {"Li1": "5 O (4 at 1.92 to 2.06 and 1 at 2.50 Å) [distorted LiO₅ trigonal bipyramid]", "Li2": "4 O at 1.92 to 2.11 Å [LiO₄ tetrahedron, angles 97 to 128°]", "Fe1": "6 O at 1.92 to 2.12 Å [FeO₆ octahedron, uneven bonds, angles 62 to 107°]", "Fe2": "6 O at 1.86 to 2.07 Å [FeO₆ octahedron, uneven bonds, angles 64 to 102°]", "C1 and C2": "3 O at 1.23 to 1.30 Å", "As1 and As2": "4 O at 1.66 to 1.71 Å [AsO₄ tetrahedron, angles 105 to 112°]", "O1, O7, O8 and O13": "1 As at 1.66 to 1.71 Å and 1 Fe at 1.86 to 1.97 Å (As–O–Fe 130 to 132°)", "O2 and O3": "1 C at 1.29 to 1.30 Å, 1 Li at 2.02 to 2.06 Å and 1 Fe at 2.06 to 2.12 Å", "O4, O5, O11 and O12": "1 As at 1.68 to 1.71 Å, 1 Fe at 1.92 to 2.07 Å and 1 Li at 1.92 to 2.11 Å", "O6 and O14": "1 C at 1.23 to 1.24 Å and 1 Li at 1.92 to 1.93 Å", "O9": "1 C at 1.28 Å, 1 Fe at 2.07 Å (C–O–Fe 93°) and 1 Li at 2.50 Å", "O10": "1 C at 1.30 Å and 1 Fe at 1.98 Å (C–O–Fe 93°)"}, "shortest_distances_of_other_pairs_Å": {"Li–Fe": 3.06}, "lowest_mixture_of_other_formulas": [{"formula": "LiFeAs2O7", "space_group": "C2", "share_of_atoms": 0.5, "formation_energy_eV_per_atom": -1.677, "structure_is_from": "the Materials Project"}, {"formula": "LiFe(CO3)2", "space_group": "R-3", "share_of_atoms": 0.455, "formation_energy_eV_per_atom": -1.751, "structure_is_from": "the Materials Project"}, {"formula": "O2", "share_of_atoms": 0.045}], "energy_above_that_mixture_meV_per_atom": 106}, "notes_on_the_results": {"notes": ["The crystal's relaxation began in space group P2_1 with 22 atoms in the primitive cell, and didn't keep that symmetry.", "Through its 5 O, Li1 shares edges with 2 Fe, and corners with 3 C and 2 As. Through its 4 O, Li2 shares corners with 3 Fe, 2 C and 2 As. Through its 6 O, Fe1 shares edges with 2 Li and 1 C, and corners with 1 Li and 4 As. Through its 6 O, Fe2 shares an edge with 1 C, and corners with 2 Li and 4 As. Through its 3 O, C1 shares an edge with 1 Fe, and corners with 3 Li. Through its 3 O, C2 shares an edge with 1 Fe, and corners with 2 Li. Through its 4 O, As1 shares corners with 1 Li and 4 Fe. Through its 4 O, As2 shares corners with 3 Li and 4 Fe.", "The formation energy is relative to bcc Li, Fe's fitted energy, graphite, black As (not its usual form) and O₂'s fitted energy.", "No other structure of this formula was found to lie lower.", "Occupations of the d shells' natural orbitals, out of 1 for each spin, with U = 2.5 eV on Fe: Fe1, majority 1.00 × 2, 0.99 × 2, 0.93 and minority 0.26, 0.25, 0.12, 0.10, 0.09; Fe2, majority 1.00, 0.99 × 3, 0.85 and minority 0.30, 0.26, 0.13, 0.12, 0.09.", "The electrons with a U may settle in several states, and this is the lowest that a search found in this cell."]}, "run_times": {"relaxation_and_ground_state": ["The learned potential PET-OMat, first guess at the structure, which DFT may not use (22 atoms): 10 s on 4 vCPUs (AMD EPYC).", "r²SCAN+U single point, 6 runs (22 atoms): from 25 s (40 k-points, light settings) to 57 s (36 k-points, spin-polarised) on 4 vCPUs (Intel Xeon), summing to 4.4 min.", "r²SCAN+U single point, 66 runs (spin-polarised): from 8 s (22 atoms, 54 k-points, light settings) to 3.2 min (44 atoms, 72 k-points) on 16 vCPUs, summing to 40 min.", "r²SCAN+U search for the lowest filling of the orbitals, 2 runs (22 atoms, 12 k-points, spin-polarised, light settings): 95 s to 2.0 min each on 4 vCPUs (Intel Xeon).", "r²SCAN+U search for the lowest filling of the orbitals (44 atoms, 6 k-points, spin-polarised, light settings): 36 s on 16 vCPUs (Intel Xeon).", "r²SCAN+U relaxation, 8 runs: from 16 s (22 atoms, 72 k-points, 2 steps) to 4.7 min (44 atoms, 40 k-points, spin-polarised, 17 steps) on 16 vCPUs (Intel Xeon), summing to 14 min.", "r²SCAN+U single point with band energies, 2 runs (44 atoms, 72 k-points, spin-polarised): 3.8 min (bands at 98 k-points) and 6.3 min (bands at 156 k-points) on 16 vCPUs (Intel Xeon).", "Together these used 18 vCPU-hours."]}}